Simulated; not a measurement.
{"formula": "Cs3Tl3CdBr8", "space_group": "R-3m", "property": "relaxed structure and formation energy", "method": {"name": "r²SCAN+rVV10", "program": "our DFT code"}, "notes": ["A learned potential took the relaxation's first steps, and DFT finished it. No distortion of lower symmetry was looked for, except any that an order of spins or orbitals brings, so the crystal may be unstable against one.", "The values with spin–orbit coupling rest on a further run, with no atom moved. All the others leave it out. In our tests on six compounds, our DFT code and VASP differed by 0.01 eV per atom on average in the coupling's effect on the formation energy.", "The hull is built from a list of measured and predicted phases of these elements, in the same method. Most of those were relaxed by a learned potential and then loosely by DFT, which in a few left the potential's cell as it was.", "Without spin–orbit coupling, which lowers free atoms of Tl, Pb, Bi and Po, the cohesive energy is too high.", "A label such as Br1 counts that element's sites, in the structure's order.", "The formation energy is relative to bcc Cs, hcp Tl, hcp Cd and solid Br₂.", "Our list of phases has no other structure of this formula, so none was compared.", "Without spin–orbit coupling, the gap in r²SCAN+rVV10 of a halide of Tl or Pb is typically about 10% too narrow.", "With spin–orbit coupling a gap in r²SCAN+rVV10 is usually too narrow, so it needn't be nearer the real one than the gap without."], "values": {"formation_energy_eV_per_atom": -1.362, "energy_above_hull_meV_per_atom": 68, "cohesive_energy_eV_per_atom": 2.87, "band_gap_eV": 3.43, "gap_is_direct": false, "least_direct_gap_eV": 3.6, "density_g_per_cm3": 4.65, "volume_Å3_per_atom": 42.02, "magnetic_order": "none", "formation_energy_with_spin_orbit_eV_per_atom": -1.326, "band_gap_with_spin_orbit_eV": 3.32, "least_direct_gap_with_spin_orbit_eV": 3.32, "dimensions_of_bonding": 3, "is_polar": false, "nearest_neighbours_Å": {"Cd–Br": 2.82, "Tl–Br": 3.31, "Cs–Br": 3.52}, "neighbours": {"Cs": "6 Br (2 at 3.52 and 4 at 3.58 Å) [CsBr₆ octahedron, angles 68 to 112°]", "Tl": "6 Br (2 at 3.31 and 4 at 3.34 Å) [TlBr₆ octahedron, angles 73 to 107°]", "Cd": "6 Br at 2.82 Å [CdBr₆ octahedron]", "Br1": "3 Tl at 3.31 Å and 3 Cs at 3.52 Å", "Br2": "1 Cd at 2.82 Å, 2 Tl at 3.34 Å and 2 Cs at 3.58 Å"}, "lowest_mixture_of_other_formulas": [{"formula": "TlBr", "space_group": "Pm-3m", "share_of_atoms": 0.4, "formation_energy_eV_per_atom": -0.954, "structure_is_from": "the Materials Project"}, {"formula": "CsCdBr3", "space_group": "P6_3/mmc", "share_of_atoms": 0.333, "formation_energy_eV_per_atom": -1.498, "structure_is_from": "the Materials Project"}, {"formula": "CsBr", "space_group": "Pm-3m", "share_of_atoms": 0.267, "formation_energy_eV_per_atom": -2.06, "structure_is_from": "the Materials Project"}], "energy_above_that_mixture_meV_per_atom": 68}, "structure": {"cell": {"a": 9.9, "c": 22.28}, "sites": [["Cs", "9d", 0.5, 0, 0.5], ["Tl", "9e", 0.5, 0, 0], ["Cd", "3b", 0, 0, 0.5], ["Br", "6c", 0, 0, 0.2587], ["Br", "18h", 0.1334, 0.8666, 0.5739]], "relaxed_in": "r²SCAN+rVV10", "before_relaxation": {"source": "a calculated one from the Alexandria database", "space_group": "R-3m", "cell": {"a": 10.013, "c": 23.146}, "sites": [["Cs", "9d", 0.5, 0, 0.5], ["Tl", "9e", 0.5, 0, 0], ["Cd", "3b", 0, 0, 0.5], ["Br", "6c", 0, 0, 0.2578], ["Br", "18h", 0.1333, 0.8667, 0.5733]]}}, "notes_on_the_results": {"notes": ["Through its 6 Br, Tl shares edges with 4 Tl and 2 Cd. Through its 6 Br, Cd shares edges with 6 Tl. That count leaves out Cs.", "No moments survive from a start with parallel spins.", "The band gap is indirect, from the zone-boundary point k = (0, 0, 1.5) to Γ. The least direct gap lies at the zone-boundary point k = (0, 0, 1.5). Here k is in the reciprocal axes of the conventional cell."], "on_the_method": {"known_error": "On compounds with a large volume per atom in our tests, it missed measured formation enthalpies by 0.06 eV per atom and volumes by 1.7% on average. Its competing phases and elements may have used any of our builds. Put on one zero, their energies agreed within 0.13 meV per atom in nine of ten, but about one magnetic run in fifty ended in another state."}}, "run_times": {"relaxation_and_ground_state": ["The learned potential PET-MAD, first guess at the structure, which DFT may not use (15 atoms): 9 s on 4 vCPUs (AMD EPYC).", "Our DFT code, r²SCAN+rVV10 single point, 2 runs (15 atoms, 16 k-points): 10 s and 17 s (spin-polarised) on 4 vCPUs (Intel Xeon).", "Our DFT code, r²SCAN+rVV10 relaxation, 2 runs (15 atoms): 11 s (16 k-points, 6 steps) and 11 s (4×4×4 k-mesh, 2 steps) on 16 vCPUs (Intel Xeon).", "Our DFT code, r²SCAN+rVV10 single point with band energies, 2 runs (15 atoms, 16 k-points): 10 s (bands at 24 k-points) and 11 s (bands at 27 k-points) on 16 vCPUs (Intel Xeon).", "Our DFT code, r²SCAN+rVV10 single point with band energies (15 atoms, 16 k-points, bands at 12 k-points): 20 s on 4 vCPUs (Intel Xeon).", "Our DFT code, r²SCAN+rVV10+SOC single point with band energies, 2 runs (15 atoms, 16 k-points): 18 s (bands at 8 k-points) and 19 s (with a search for the band edges over many further k-points) on 16 vCPUs (Intel Xeon).", "Together these used 25 vCPU-minutes."]}}